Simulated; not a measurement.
{"formula": "AgReCl6", "space_group": "R-3", "property": "Bader charges", "method": {"name": "r²SCAN, with Bader's analysis of the density", "program": "our DFT code", "known_error": "In our tests on over 100 crystals, our DFT code's and VASP's mean charges of an element differed by 0.01 e in the median, and by about 0.3 e at most, in perchlorates, where our DFT code's match a calculation with all the electrons."}, "notes": ["A Bader charge is not an oxidation state: in a salt it's usually smaller, and in an alloy it also counts how the atoms share the space.", "Our own script averages the atoms' charges, and gives any maximum of the density on a bond between two like atoms of a non-metal or metalloid to those atoms.", "Electrons between the atoms, as in an electride, count as an atom's unless the density has a maximum there.", "The values leave out spin–orbit coupling.", "The remaining notes are on the crystal's structure and ground state.", "Without a U, r²SCAN can turn an insulating oxide or halide with moments into a metal.", "The magnetic orders were compared without spin–orbit coupling, which is strong on Re, and can change which is lowest.", "r²SCAN can give a metal moments that are too large, or that the real one lacks, and can choose the wrong order."], "caution": "The crystal's structure or ground state is in some doubt; see the notes after the results.", "structure": {"cell": {"a": 6.181, "c": 17.08}, "sites": [["Ag", "3a", 0, 0, 0], ["Re", "3b", 0, 0, 0.5], ["Cl", "18f", 0.0196, 0.3176, 0.422]], "relaxed_in": "r²SCAN", "starting_structure": "a calculated one from the Alexandria database"}, "values": {"mean_charges_e": {"Ag": 0.73, "Re": 1.95, "Cl": -0.45}, "mean_basin_volumes_Å3": {"Ag": 18.6, "Re": 12.6, "Cl": 26.2}}, "ground_state": {"method": "r²SCAN", "program": "our DFT code", "energy_above_hull_meV_per_atom": 0, "magnetic_order": "ferromagnetic"}, "notes_on_the_results": {"notes": ["The remaining notes are on the crystal's structure and ground state.", "The Re ions lie on a symmetry axis and, by a rough count from the net moment, may have their d level partly filled. Uniform strains that split it led to no clearly lower state, but no run started from a Jahn–Teller distortion that alternates from ion to ion. So r²SCAN could have missed a gap that needs such a distortion, or an order of the orbitals or charges.", "Spin–orbit coupling takes the ground state's density of states at the Fermi level from 0.47 to 0.37 per eV per atom."]}, "run_times": {"this_property": ["Our DFT code, r²SCAN single point with Bader charges (8 atoms, 8×8×8 k-mesh, spin-polarised): 11 s on 16 vCPUs (AMD EPYC)."]}}